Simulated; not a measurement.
{"formula": "Hg3TeSe2", "space_group": "Cc", "property": "Seebeck coefficient against doping and temperature", "of": {"carriers": "electrons"}, "method": {"name": "Boltzmann equation at a constant relaxation time, on r²SCAN's bands with spin–orbit coupling and without rVV10", "program": "The DFT code and BoltzTraP2 26.3.1", "known_error": "In our tests on six undoped semimetals at 300 K, it had the wrong sign in four, and missed the measured coefficients by 9 to 177 μV/K. In later tests with the DFT code on ScAs and WSi₂, whose bands overlap by over 1 eV, it had the right signs, and missed their small coefficients by up to 7 μV/K. In our tests on 18 doped crystals with gaps under 1 eV in r²SCAN, it missed 76 measured coefficients by 24 μV/K in the median, and nine in ten by under 100."}, "notes": ["BoltzTraP2 interpolated the bands from 360 k-points that symmetry leaves distinct, and misses further points near the edges by about 1 meV.", "The undoped values hang on the gap, and the coefficient above all on the assumption that electrons and holes have the same relaxation time.", "Each mass is that of one parabolic band with as many electrons and the same conductivity or Seebeck coefficient. Those are of the electrons alone, and count the undoped crystal's own among them.", "The values without an axis are for grains of all orientations side by side. In so low a symmetry the axes are the conductivity's principal ones, which are found anew at each doping and temperature.", "While one sign of carrier conducts, the coefficient depends on how the relaxation time changes with energy, and not on its length. The second set of values has scattering in proportion to the density of states, which in doped crystals missed measurements by more, nearly always falling short, and sometimes had the wrong sign.", "Doping only moves the Fermi level in the static crystal's bands, which is crude at 10²¹ per cm³. Phonon drag and polarons are left out, and whether the crystal can be so doped or so heated isn't calculated."], "caution": "Some of these results are doubtful; see the notes after them.", "structure": {"cell": {"a": 7.675, "b": 13.309, "c": 7.677, "beta": 109.43}, "sites": [["Hg", "4a", 0, 0.0819, 0], ["Hg", "4a", 0.0135, 0.2422, 0.5057], ["Hg", "4a", 0.0156, 0.4063, 0.0232], ["Te", "4a", 0.3869, 0.0848, 0.1356], ["Se", "4a", 0.3833, 0.2556, 0.6355], ["Se", "4a", 0.3836, 0.4178, 0.1322]], "relaxed_in": "r²SCAN+rVV10", "starting_structure": "a calculated one from the Alexandria database"}, "values": {"net_doping_per_cm3": [1e+18, 1e+19, 1e+20, 1e+21], "seebeck_coefficient_microvolt_per_K": {"300 K": [-68, -81, -24, null], "600 K": [-55, -84, -49, null], "900 K": [-47, -67, -73, null]}, "seebeck_coefficient_with_scattering_by_density_of_states_microvolt_per_K": {"300 K": [-103, -50, -3, null], "600 K": [-92, -73, -7, null], "900 K": [-82, -74, -16, null]}, "seebeck_coefficient_by_axis_microvolt_per_K": {"best conducting": {"300 K": [-57, -78, -24, null], "600 K": [-45, -78, -49, null], "900 K": [-37, -59, -73, null]}, "second": {"300 K": [-72, -80, -24, null], "600 K": [-57, -85, -49, null], "900 K": [-49, -68, -72, null]}, "third": {"300 K": [-77, -84, -25, null], "600 K": [-62, -90, -50, null], "900 K": [-55, -74, -74, null]}}, "conductivity_over_relaxation_time_1e18_per_ohm_m_s": {"300 K": [0.82, 1.9, 12, null], "600 K": [2.1, 2.7, 12, null], "900 K": [3.8, 4.1, 11, null]}, "conductivity_over_relaxation_time_by_axis_1e18_per_ohm_m_s": {"best conducting": {"300 K": [0.9, 2.0, 12, null], "600 K": [2.3, 2.8, 12, null], "900 K": [3.9, 4.3, 12, null]}, "second": {"300 K": [0.83, 1.9, 12, null], "600 K": [2.2, 2.7, 12, null], "900 K": [3.8, 4.2, 11, null]}, "third": {"300 K": [0.74, 1.8, 12, null], "600 K": [2.0, 2.5, 12, null], "900 K": [3.6, 4.0, 11, null]}}, "undoped_seebeck_coefficient_microvolt_per_K": {"300 K": -54, "600 K": -50, "900 K": -44}, "undoped_seebeck_coefficient_with_scattering_by_density_of_states_microvolt_per_K": {"300 K": -109, "600 K": -94, "900 K": -83}, "undoped_seebeck_coefficient_by_axis_microvolt_per_K": {"best conducting": {"300 K": -42, "600 K": -40, "900 K": -35}, "second": {"300 K": -59, "600 K": -53, "900 K": -46}, "third": {"300 K": -64, "600 K": -58, "900 K": -53}}, "undoped_conductivity_over_relaxation_time_1e18_per_ohm_m_s": {"300 K": 0.78, "600 K": 2.1, "900 K": 3.8}, "undoped_conductivity_over_relaxation_time_by_axis_1e18_per_ohm_m_s": {"best conducting": {"300 K": 0.86, "600 K": 2.2, "900 K": 3.9}, "second": {"300 K": 0.78, "600 K": 2.1, "900 K": 3.8}, "third": {"300 K": 0.69, "600 K": 2.0, "900 K": 3.6}}, "undoped_carriers_of_each_sign_per_cm3": {"300 K": 3.2e+18, "600 K": 9.9e+18, "900 K": 2e+19}, "fermi_level_above_the_conduction_band_bottom_eV": {"300 K": [0.04, 0.11, 0.42, null], "600 K": [0.08, 0.12, 0.41, null], "900 K": [0.13, 0.15, 0.4, null]}, "conductivity_mass_in_electron_masses": {"300 K": [0.15, 0.15, 0.24, null], "600 K": [0.16, 0.17, 0.24, null], "900 K": [0.19, 0.19, 0.25, null]}, "seebeck_mass_in_electron_masses": {"300 K": [0.14, 0.14, 0.17, null], "600 K": [0.14, 0.15, 0.18, null], "900 K": [0.15, 0.16, 0.18, null]}, "highest_power_factor_over_relaxation_time_1e10_W_per_m_K2_s": {"300 K": 1.2, "600 K": 3.2, "900 K": 6.0}, "doping_at_that_power_factor_per_cm3": {"300 K": 1e+19, "600 K": 4e+19, "900 K": 1e+20}, "seebeck_coefficient_at_that_power_factor_microvolt_per_K": {"300 K": -80, "600 K": -77, "900 K": -73}, "gap_of_these_bands_eV": 0.0}, "ground_state": {"method": "r²SCAN+rVV10", "program": "dft", "energy_above_hull_meV_per_atom": 21, "magnetic_order": "none"}, "notes_on_the_results": {"notes": ["The undoped crystal's own electrons and holes change the coefficient by 10 μV/K or more up to 10¹⁸ per cm³ at 300 K, up to 10¹⁹ at 600 K and up to 10¹⁹ at 900 K, and the second set's often at heavier doping and lower temperature too. Those values hang on the gap, and on giving electrons and holes the same relaxation time. r²SCAN can close a real gap. HSE06 gives these bands a gap of 0.01 eV.", "The bands have next to no gap or overlap, against a gap or overlap of under 0.05 eV without spin–orbit coupling. A narrow gap or an overlap can change much with the method, and these results with it.", "Within 0.3 eV of their bottom, the conduction bands have minima at Γ (one valley).", "If the real crystal has a gap, even HSE06 may leave it too narrow or closed, since the structure was relaxed without one, which can move the bonds that set it.", "A null Seebeck coefficient at one doping is where the Fermi level would lie over 0.5 eV beyond the gap, which wasn't calculated.", "The highest power factor is sought among the dopings of 10¹⁷ to 10²¹ per cm³ that give the coefficient the carriers' own sign, and leave the Fermi level within 0.5 eV of the gap. At 300, 600 and 900 K its coefficient is under 100 μV/K in size, so the carriers' own conduction of heat would leave a poor thermoelectric.", "The remaining notes are on the crystal's structure and ground state.", "The ground state's bands, in r²SCAN+rVV10, touch or overlap only slightly, and that functional can close a real gap."]}, "run_times": {"this_property": ["r²SCAN single point (12 atoms, 3×3×3 k-mesh): 11 s on 4 vCPUs (Intel Xeon 6975P-C).", "r²SCAN single point (12 atoms, 294 k-points): 34 s on 16 vCPUs (AMD EPYC).", "r²SCAN single point with band energies, 3 runs (12 atoms, 5×5×5 k-mesh): from 15 s (bands at 6 k-points) to 49 s (bands at 186 k-points) on 16 vCPUs (AMD EPYC), summing to 79 s.", "r²SCAN+SOC single point with band energies, 4 runs (12 atoms, 160 k-points): from 93 s (bands at 26 k-points) to 3.0 min (bands at 188 k-points) on 16 vCPUs (AMD EPYC), summing to 8.4 min.", "BoltzTraP2, band interpolation and Boltzmann transport (12 atoms, 12 bands, 360 irreducible k-points): 18 s on 4 vCPUs (AMD EPYC).", "BoltzTraP2, band interpolation and search for valleys (12 atoms, 12 bands, 360 irreducible k-points): 14 s on 4 vCPUs (AMD EPYC).", "Together these used 2.8 vCPU-hours."]}}